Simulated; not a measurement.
{"formula": "Li2ScNpTe4", "space_group": "P2/m", "property": "orbital make-up of the electronic states", "method": {"name": "r²SCAN+rVV10, with Löwdin's projections of the states", "program": "our DFT code", "known_error": "In our tests on 61 crystals, our DFT code and VASP agreed within 0.05 eV on a centre and 1 point on a share nine times in ten, but another choice of orbitals often changes a share by 10 to 60% of itself, and typically moves a centre by 0.1 eV, or by 0.3 for an early metal's d and 0.7 for a metal's p."}, "notes": ["Our DFT code projects the states on free atoms' orbitals, made orthogonal by Löwdin's method, and our own script averages over energy, so counts and shares are approximate.", "A shell's centre is the mean energy of the middle 80% of its filled states, over all its element's atoms, and its marks are the means around their 10% and 90% points. Its count includes its share of the bonds, so a formally empty shell has one too.", "Energies are from the valence-band top, and states are counted down to −12 eV, or −17 for Sc 3d, Np 6d, Te 5s and Te 5p. A shell may have gaps between its marks, so its centre is a mean and needn't be a level. Weight in a distant band can pull a mark far out, and the centre too.", "In reality the 5f states of Np are much changed by spin–orbit coupling and by correlation, which are left out, so their figures are only a rough guide.", "The shares of the highest filled and the lowest empty state are means over any states that are degenerate with them. Those within 0.3 eV can differ, since a flatter band nearby can outweigh that state.", "The rest of the states lies in shells that aren't named, such as most elements' outer s, or in no orbital, as between the atoms. Most metals' empty p shells aren't projected on, so their neighbours' counts and shares take in part of that weight.", "The d shells of Sc and Np are wide enough to take in part of the neighbours' states, so their weight in the filled states can be too high.", "These states are calculated without spin–orbit coupling, which would split Te 5p, and could mix or swap the make-up of the band edges.", "The remaining notes are on the crystal's structure and ground state.", "A partly filled 5f shell has several states in r²SCAN, and a calculation can end in one that is up to 0.1 eV per atom above the lowest, with another gap and another ranking of the magnetic orders.", "The ground state's moments on neptunium are the spins alone, without the orbital moments that spin–orbit coupling brings. The real moments on neptunium, and their order, may be quite different, or they may vanish.", "With spin–orbit coupling a gap in r²SCAN+rVV10 is usually too narrow, so it needn't be nearer the real one than the gap without.", "r²SCAN+rVV10 can choose the wrong magnetic order, or give one to a crystal that really has none."], "caution": "The crystal's structure or ground state is in some doubt; see the notes after the results.", "values": {"filled_shells": {"Sc 3d": {"electrons_per_atom": 1.6, "centre_eV": -2.75, "lower_mark_eV": null, "upper_mark_eV": -1.6}, "Np 6d": {"electrons_per_atom": 2.1, "centre_eV": null, "lower_mark_eV": null, "upper_mark_eV": -1.8}, "Np 5f": {"electrons_per_atom": 4.2, "centre_eV": -0.92, "lower_mark_eV": -2.0, "upper_mark_eV": -0.5}, "Te 5s": {"electrons_per_atom": 1.7, "centre_eV": -11.16, "lower_mark_eV": -11.6, "upper_mark_eV": -10.1}, "Te 5p": {"electrons_per_atom": 4.7, "centre_eV": -2.79, "lower_mark_eV": -4.2, "upper_mark_eV": -1.5}}, "shares_within_0.3_eV_of_the_valence_band_top_percent": {"Np 5f": 59, "Te 5p": 32, "Np 6d": 3, "Sc 3d": 3, "the rest": 1}, "shares_within_0.3_eV_of_the_conduction_band_bottom_percent": {"Sc 3d": 51, "Np 6d": 29, "Te 5p": 8, "Np 5f": 4, "the rest": 7}, "shares_of_the_highest_filled_state_percent": {"Np 5f": 59, "Te 5p": 40, "the rest": 1}, "shares_of_the_lowest_empty_state_percent": {"Sc 3d": 47, "Np 6d": 39, "Te 5p": 7, "the rest": 7}, "other_spins_edge_below_the_valence_band_top_eV": 0.87, "other_spins_edge_above_the_conduction_band_bottom_eV": 0.2, "top_and_bottom_have_opposite_spins": false}, "structure": {"cell": {"a": 7.443, "b": 4.288, "c": 7.402, "beta": 109.43}, "sites": [["Li", "1a", 0, 0, 0], ["Li", "1e", 0.5, 0.5, 0], ["Sc", "1f", 0, 0.5, 0.5], ["Np", "1g", 0.5, 0, 0.5], ["Te", "2m", 0.234, 0, 0.7476], ["Te", "2n", 0.2319, 0.5, 0.2433]], "relaxed_in": "r²SCAN+rVV10", "starting_structure": "a calculated one from the Alexandria database"}, "ground_state": {"method": "r²SCAN+rVV10", "program": "our DFT code", "energy_above_hull_meV_per_atom": 33, "magnetic_order": "ferromagnetic"}, "notes_on_the_results": {"notes": ["Part of Np 6d lies far down, among the s bands, which pull its lower mark down to −11.2 eV, and can pull its centre too, which comes out at −3.88 eV, so neither is given as a value.", "Part of Sc 3d lies far down, among the s bands, which pull its lower mark down to −6.9 eV, so that isn't given as a value.", "The remaining notes are on the crystal's structure and ground state.", "In r²SCAN+rVV10, a gap as narrow as this crystal's is often half the real one, or less."]}, "run_times": {"this_property": ["Our DFT code, r²SCAN+rVV10 single point with density of states (8 atoms, 140 k-points, 832-point k-mesh for the density of states, spin-polarised): 92 s on 16 vCPUs (Intel Xeon)."]}}